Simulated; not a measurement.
{"formula": "NiMnV2O7", "space_group": "C2", "property": "refractive index and optical absorption", "method": {"name": "r²SCAN+U by independent particles, moved to HSE06's gap, without excitons, local fields, phonons or spin–orbit coupling", "program": "dft", "known_error": "We have no test on magnets, and in our tests on 54 other crystals with direct gaps over 1.2 eV, it missed the refractive index measured below the gap by 3% on average."}, "notes": ["In a magnet one shift for all transitions is crude, and those within an ion's own shell, which colour many such crystals, are missing.", "The onsets share the error of HSE06's gap. In our tests on 44 magnetic insulators of 3d metals, HSE06 missed the measured gap, mostly an edge of absorption, by 0.7 eV on average, and was usually too wide.", "The remaining notes are on the crystal's structure and ground state.", "In our tests on oxides, the gap in r²SCAN with a U missed measured ones by 0.5 eV on average, and was about as often too wide as too narrow.", "r²SCAN+U can choose the wrong magnetic order, or give one to a crystal that really has none."], "values": {"refractive_index_at_long_wavelengths": 2.29, "electronic_permittivity": 5.23, "refractive_index_at_589_nm": 2.5, "refractive_index_at_589_nm_by_polarisation": {"at 3° from a": 2.36, "along b": 2.56, "nearly perpendicular to the ab plane": 2.58}, "birefringence_at_long_wavelengths": 0.139, "birefringence_at_589_nm": 0.224, "abbe_number": null, "onset_of_direct_absorption_at_1_per_μm_eV": 2.49, "onset_above_band_gap_eV": 0.04, "onset_of_direct_absorption_at_10_per_μm_eV": 2.55, "direct_absorption_at_589_nm_per_μm": 0, "efficiency_of_an_ideal_solar_cell_0.5_μm_thick_by_direct_absorption_percent": 12.4}, "structure": {"cell": {"a": 6.437, "b": 8.61, "c": 4.966, "beta": 102.45}, "sites": [["Ni", "2a", 0, 0, 0], ["Mn", "2a", 0, 0.371, 0], ["V", "4c", 0.2407, 0.6738, 0.399], ["O", "2b", 0, 0.6416, 0.5], ["O", "4c", 0.0843, 0.1835, 0.2786], ["O", "4c", 0.2084, 0.8427, 0.2259], ["O", "4c", 0.2543, 0.0146, 0.8092]], "relaxed_in": "r²SCAN+U (U = 2.4 eV on Ni, 1.7 eV on Mn and 1 eV on V)", "starting_structure": "a calculated one from the Open Quantum Materials Database"}, "ground_state": {"method": "r²SCAN+U", "program": "dft", "energy_above_hull_meV_per_atom": 24, "magnetic_order": "antiferromagnetic"}, "notes_on_the_results": {"notes": ["Every transition is moved up by 0.87 eV, which makes the least direct gap 2.49 eV, as in HSE06. The band gap in HSE06 is 2.44 eV, and without phonons nothing is absorbed between the two.", "The transition across r²SCAN+U's least direct gap is weak: its Kane energy 2|p|²/m is 0.14 eV, as a mean over polarisations. No transition at that point up to 3.0 eV higher has a mean Kane energy of 1 eV. But absorption is strong just above that gap, so the transition across the least direct gap doesn't describe the edge.", "The polarisations' onsets lie close together: their spread, from where one reaches 1 per μm to where all do, is 0.04 eV.", "Up to 9 eV, the mean ε₂, smoothed by 0.1 eV, has 5 peaks, of which the lowest in energy and the most prominent are 2.4 at 2.7 eV, 3.1 at 3.5 eV, 4.7 at 4.9 eV and 5.6 at 6.6 eV.", "The mean index rises by 0.5220 from 656 to 486 nm, for an Abbe number of 2.9, which doesn't count, since the crystal absorbs at or near those wavelengths.", "Sunlight (AM1.5G) offers 6.9 mA/cm² above the band gap of 2.44 eV, of which a film 500 nm thick on a mirror, with no reflection at its front, absorbs 6.3. With only the radiative loss of a perfect absorber with that gap, a film's efficiency would be 12.4%."]}, "run_times": {"this_property": ["HSE06 single point with band energies (22 atoms, 30 k-points, bands at 6 k-points, spin-polarised): 62 s on 16 vCPUs (AMD EPYC).", "r²SCAN+U single point with independent-particle optics (22 atoms, 135 k-points, 202 bands, k·p interpolation between the k-points, spin-polarised): 3.0 min on 16 vCPUs (AMD EPYC).", "r²SCAN+U single point with independent-particle optics (22 atoms, 135 k-points, 1 k-point for the optics, 71 empty bands, spin-polarised): 1.8 min on 16 vCPUs (AMD EPYC).", "Together these used 92 vCPU-minutes."]}}